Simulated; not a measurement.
{"formula": "FeCo4Al", "space_group": "C2/m", "property": "magnetocrystalline anisotropy and orbital moments", "method": {"name": "r²SCAN with spin–orbit coupling, in the projected form, by second variation, summed by tetrahedra, without the spins' canting", "program": "dft", "known_error": "On 20 ferromagnetic metals in our tests, given their measured structures and orders, it had the measured easy direction for 16 and the anisotropy constant within a factor of two for 10, but another order can reverse its sign. r²SCAN has no unique form for spins that can tilt. On 60 random magnets with small cells, in the DFT code but with smearing, older PAW data and coarser k-meshes, the spin–orbit part in its multicollinear form, which we trust less, differed from the projected form's by a median of 21%, and had the other sign for 6."}, "notes": ["Spin–orbit coupling is added to the collinear state by second variation. In r²SCAN the spin moments within atomic spheres are Fe 3.00, Co1 1.87, Co2 1.81, Al −0.09 μB. The magnetic atoms are taken to be those of Fe, Co1 and Co2.", "The anisotropy field is 2K/M, the magnetic hardness is √(K/μ₀M²), and the bound on the energy product is for a coercivity as large as that field.", "The anisotropy is for 0 K, and includes the dipolar energy. We haven't tested the orbital moments against measurements.", "An element's sites are numbered as they come in the structure.", "The remaining notes are on the crystal's structure and ground state.", "r²SCAN puts the magnetic metals Cr, Fe and Co too low in energy beside many of their compounds, so one that has been made can seem unstable, most of all where that element is among its competing phases.", "r²SCAN can give a metal moments that are too large, or that the real one lacks, and can choose the wrong order."], "structure": {"cell": {"a": 8.949, "b": 2.862, "c": 5.634, "beta": 108.23}, "sites": [["Fe", "2a", 0, 0, 0], ["Co", "4i", 0.3307, 0, 0.1587], ["Co", "4i", 0.3286, 0, 0.6692], ["Al", "2c", 0, 0, 0.5]], "relaxed_in": "r²SCAN", "starting_structure": "a calculated one from the Alexandria database"}, "values": {"anisotropy_constant_MJ_per_m3": 0.4, "anisotropy_energy_meV_per_magnetic_atom": 0.035, "easy_axis": "[−0.05 0 1]", "hard_axis": "[1 0 0.61]", "direction_is_clear_of_the_k_point_error": true, "anisotropy_field_T": 0.62, "magnetic_hardness_parameter": 0.43, "bound_on_the_energy_product_kJ_per_m3": 503, "spin_magnetisation_T": 1.64, "orbital_moments_μB": {"spins along [−0.05 0 1]": {"Fe": 0.053, "Co1": 0.068, "Co2": 0.065, "Al": -0.002}, "spins along b": {"Fe": 0.048, "Co1": 0.066, "Co2": 0.061, "Al": -0.003}}}, "ground_state": {"method": "r²SCAN", "program": "dft", "energy_above_hull_meV_per_atom": 58, "magnetic_order": "ferromagnetic"}, "notes_on_the_results": {"notes": ["The easiest direction is [−0.05 0 1]. Spins along b cost 0.0345 meV per magnetic atom more, and along [1 0 0.61], the hardest, 0.0693. The barrier between the first two is K = 0.40 MJ/m³, to within about 0.03 from the k-points and how they are summed.", "In meV per magnetic atom, the energy along b less that along [−0.05 0 1] is made of +0.048 from spin–orbit coupling in second variation with smearing, +0.000 from removing the smearing and −0.013 from the dipolar fields between the atoms (without a sample's shape). Half the change in each element's spin–orbit energy is Fe +0.021, Co +0.027, Al +0.000. That splits what two elements cause together equally between them, and would add up to the first part if second order were exact.", "Orbital moments are means over a site's atoms, projected on orthogonalised (Löwdin) atomic orbitals, in second variation, and positive where parallel to the atom's spin.", "The dipolar part is summed over the spin density of the run without spin–orbit coupling. It leaves out each atom's field on itself, taking an atom to be all the points that lie nearest to it.", "In its projected form, r²SCAN sees the spin density only along the direction that is being tested, so a tilt of the spins away from that direction has no exchange field. Symmetry lets the spins cant when they lie along some of these directions. The projected form leaves out the energy of that canting, which can exceed the whole anisotropy, and reverse its sign.", "The finest k-mesh has 5,400 points. The directions' energies are summed on it by tetrahedra, which have no smearing but converge more slowly with the k-mesh. The density, the spin and orbital moments and the elements' shares have a Gaussian smearing of 0.1 eV. The PAW data and the cutoff, of 561 eV, are the defaults of the DFT code."]}, "run_times": {"this_property": ["r²SCAN single point (6 atoms, 675 k-points, spin-polarised): 27 s on 4 vCPUs (Intel Xeon).", "NumPy and SciPy, dipolar sum over the spin density: 2 s on 4 vCPUs (Intel Xeon).", "r²SCAN single point with force-theorem magnetic anisotropy, continued from the converged state (6 atoms, 675 k-points, 5,400-point k-mesh for the non-self-consistent bands, spin-polarised): 5.0 min on 4 vCPUs (Intel Xeon).", "Together these used 22 vCPU-minutes."]}}